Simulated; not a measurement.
{"formula": "Y2Si9B36C", "space_group": "Cm", "property": "refractive index and optical absorption", "method": {"name": "r²SCAN by independent particles, moved to HSE06's gap, without excitons, local fields, phonons or spin–orbit coupling", "program": "dft", "known_error": "In our tests on 54 crystals with direct gaps over 1.2 eV, it missed the refractive index measured below the gap by 3% on average, while Abbe numbers were about a quarter too high, and absorption near the edge was often only half the measured."}, "notes": ["The onsets share the error of HSE06's gap. In our tests on 150 semiconductors to which it gave 1 to 4 eV, HSE06 missed the measured gap by 0.3 eV on average, and was up to about 1 eV too narrow in ionic ones.", "The remaining notes are on the crystal's structure and ground state.", "In an intermetallic compound, boride, carbide or silicide of a transition metal, the gap in r²SCAN can be too wide as well as too narrow."], "caution": "Some of these results are doubtful; see the notes after them.", "values": {"refractive_index_at_long_wavelengths": 3.03, "electronic_permittivity": 9.17, "refractive_index_at_589_nm": 3.35, "refractive_index_at_589_nm_by_polarisation": {"at 32° from a": 3.29, "along b": 3.35, "at 47° from c": 3.4}, "birefringence_at_long_wavelengths": 0.087, "birefringence_at_589_nm": 0.11, "abbe_number": null, "onset_of_direct_absorption_at_1_per_μm_eV": 2.19, "onset_above_band_gap_eV": 0.34, "onset_of_direct_absorption_at_10_per_μm_eV": 3.03, "direct_absorption_at_589_nm_per_μm": 0.072, "efficiency_of_an_ideal_solar_cell_0.5_μm_thick_by_direct_absorption_percent": 13.8}, "structure": {"cell": {"a": 12.477, "b": 10.099, "c": 7.993, "beta": 105.43}, "sites": [["Y", "4b", 0.0007, 0.2492, -0.0008], ["Si", "2a", 0.0134, 0, 0.8352], ["Si", "2a", 0.1779, 0, 0.0724], ["Si", "2a", 0.3191, 0, 0.9275], ["Si", "2a", 0.4868, 0, 0.1583], ["Si", "2a", 0.7955, 0, 0.4554], ["Si", "4b", 0.2121, 0.1946, 0.2446], ["Si", "4b", 0.2899, 0.1934, 0.7529], ["B", "2a", 0.6249, 0, 0.0536], ["B", "2a", 0.7328, 0, 0.7726], ["B", "2a", 0.7562, 0, 0.203], ["B", "2a", 0.872, 0, 0.9332], ["B", "4b", 0.0151, 0.1571, 0.6743], ["B", "4b", 0.0385, 0.0866, 0.4789], ["B", "4b", 0.0541, 0.3251, 0.6985], ["B", "4b", 0.0931, 0.2209, 0.376], ["B", "4b", 0.1035, 0.3709, 0.5159], ["B", "4b", 0.1328, 0.2069, 0.6053], ["B", "4b", 0.1397, 0.41, 0.8698], ["B", "4b", 0.215, 0.3552, 0.0794], ["B", "4b", 0.2833, 0.3567, 0.9081], ["B", "4b", 0.358, 0.4099, 0.1237], ["B", "4b", 0.3708, 0.1996, 0.3929], ["B", "4b", 0.4021, 0.3546, 0.4929], ["B", "4b", 0.4108, 0.214, 0.6248], ["B", "4b", 0.4472, 0.3216, 0.3019], ["B", "4b", 0.4631, 0.0837, 0.5218], ["B", "4b", 0.4901, 0.1515, 0.3272], ["C", "2a", 0.6836, 0, 0.564]], "relaxed_in": "r²SCAN", "starting_structure": "a guess, made by putting other elements into another crystal's structure, and relaxing or resizing it with learned potentials"}, "ground_state": {"method": "r²SCAN", "program": "dft", "energy_above_hull_meV_per_atom": 0, "magnetic_order": "none"}, "notes_on_the_results": {"notes": ["Every transition is moved up by 0.51 eV, which makes the least direct gap 2.09 eV, as in HSE06. The band gap in HSE06 is 1.86 eV, and without phonons nothing is absorbed between the two.", "The transition across r²SCAN's least direct gap, at Γ, is weak: its Kane energy 2|p|²/m is 0.05 eV, as a mean over polarisations. That is summed over the 2 transitions within about 0.03 eV of the lowest. The first transition at that point whose mean Kane energy is 1 eV or more lies 2.13 eV higher.", "Some polarisation reaches 1 per μm at 2.16 eV, and at 2.55 eV all of them do, a spread of 0.39 eV. The first polarisation lies at 19° from c and the last nearly perpendicular to the bc plane, 68° apart.", "Up to 9 eV, the mean ε₂, smoothed, has a peak of 12 at 5.7 eV.", "Light of 589 nm lies above the direct gap, so the index there is the real part of a complex one, which we haven't tested and which can change fast with the wavelength. The mean index rises by 0.3151 from 656 to 486 nm, for an Abbe number of 7.5, which doesn't count, since the crystal absorbs at or near those wavelengths.", "Sunlight (AM1.5G) offers 18.1 mA/cm² above the band gap of 1.86 eV, of which a film 500 nm thick on a mirror, with no reflection at its front, absorbs 9.7 by direct transitions. With only the radiative loss of a perfect absorber with that gap, a film's efficiency would be 13.8%."]}, "run_times": {"this_property": ["HSE06 single point with band energies (48 atoms, 36 k-points, bands at 5 k-points): 69 s on 32 vCPUs (AMD EPYC).", "r²SCAN single point with independent-particle optics, 2 runs (48 atoms, 48 k-points): 34 s (1 k-point for the optics, 73 empty bands) and 19 min (127 empty bands) on 16 vCPUs (AMD EPYC).", "Together these used 5.9 vCPU-hours."]}}